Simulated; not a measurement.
{"series": "exchange with a surface group, as the face changes (reaction: Mg(C₅H₅)₂(g) + H* → MgC₅H₅* + C₅H₆(g); crystal: Al₀.₂₅Ga₀.₇₅N; cover of the other sites: H)", "what_changes": "the face", "about": "These values are gathered from the members' own records, and the series may have further members that aren't given here. A pair of members is compared in the methods that have both. The methods disagree on it if two put it in opposite orders, each by more than any stated margin, and it's otherwise too close to tell if one is within that margin. Signs are counted likewise. A percentage is null where the mean size is within the margin. Agreement between methods doesn't show that they're right.", "quantities": [{"quantity": "the barrier from the lowest earlier minimum on the surface to the saddle, in eV", "methods_and_checks": ["Plane-wave PAW DFT on slabs in the DFT code, with no zero-point terms. A learned potential proposed the structures, r²SCAN+rVV10 converged them, and any other method is a single point on those. This sort of step hasn't been checked against measurements. Where 17 of our saddles' energies from the gas were set against experiments, mostly for small molecules on silicon and metals, r²SCAN+rVV10 was off by 0.38 eV on average (70% of their mean size), and too low in 16. On the same structures the error was 0.30 eV (55%) in rev-vdW-DF2, 0.28 eV (51%) in RPBE. RPBE has no dispersion term, so can put a state that dispersion binds, as it does a large adsorbed molecule, far too high. The methods' agreement is therefore also counted without it."], "members": [{"member": "(000-1), at a surface N atom, with one top atom in four uncovered", "note": "Its own record lists a doubt. Its barrier is out of a deeper well, in which a bond has already changed.", "r²SCAN+rVV10": 1.44, "HSE06-D3(BJ)": 1.53, "rev-vdW-DF2": 1.3, "RPBE": 1.55, "ωB97M-V": 1.58}, {"member": "(0001), at a surface Ga atom, with one top atom in four uncovered", "note": "Other bonds changed too, so its value isn't this step's."}, {"member": "(0001)-2×2 with N adatoms, at a surface N adatom", "note": "Its own record lists a doubt. Its path starts with one bond already parted, for which no saddle was located. Its path starts with a bond already parted, so its barrier may be only a later part's.", "r²SCAN+rVV10": 1.36, "HSE06-D3(BJ)": 1.47, "rev-vdW-DF2": 1.21, "RPBE": 1.17, "ωB97M-V": 1.59}], "agreement": {"margin": 0.03, "all methods but RPBE": {"on_each_member's_sign": {"agree": 2, "disagree": 0}, "on_each_pair's_order": {"agree": 0, "disagree": 0, "too_close_to_tell": 1}}, "all methods": {"on_each_member's_sign": {"agree": 2, "disagree": 0}, "on_each_pair's_order": {"agree": 0, "disagree": 0, "too_close_to_tell": 1}}, "HSE06-D3(BJ) against r²SCAN+rVV10": {"on_each_member's_sign": {"agree": 2, "disagree": 0}, "on_each_pair's_order": {"agree": 1, "disagree": 0}, "mean_difference": 0.1, "mean_absolute_difference_as_percent_of_the_mean_size": 7.1, "mean_absolute_difference_in_changes_between_members_as_percent_of_their_mean_size": 25.0}, "rev-vdW-DF2 against r²SCAN+rVV10": {"on_each_member's_sign": {"agree": 2, "disagree": 0}, "on_each_pair's_order": {"agree": 1, "disagree": 0}, "mean_difference": -0.145, "mean_absolute_difference_as_percent_of_the_mean_size": 10.4, "mean_absolute_difference_in_changes_between_members_as_percent_of_their_mean_size": 12.5}, "ωB97M-V against r²SCAN+rVV10": {"on_each_member's_sign": {"agree": 2, "disagree": 0}, "on_each_pair's_order": {"agree": 0, "disagree": 0, "too_close_to_tell": 1}, "mean_difference": 0.185, "mean_absolute_difference_as_percent_of_the_mean_size": 13.2, "mean_absolute_difference_in_changes_between_members_as_percent_of_their_mean_size": 112.5}, "RPBE against r²SCAN+rVV10": {"on_each_member's_sign": {"agree": 2, "disagree": 0}, "on_each_pair's_order": {"agree": 1, "disagree": 0}, "mean_difference": -0.04, "mean_absolute_difference_as_percent_of_the_mean_size": 10.7, "mean_absolute_difference_in_changes_between_members_as_percent_of_their_mean_size": 375.0}}}, {"quantity": "the largest rise on the whole way from the reactants to the products, any desorption included, in eV", "methods_and_checks": ["Plane-wave PAW DFT on slabs in the DFT code, with no zero-point terms. A learned potential proposed the structures, r²SCAN+rVV10 converged them, and any other method is a single point on those. This sort of step hasn't been checked against measurements. Where 17 of our saddles' energies from the gas were set against experiments, mostly for small molecules on silicon and metals, r²SCAN+rVV10 was off by 0.38 eV on average (70% of their mean size), and too low in 16. On the same structures the error was 0.30 eV (55%) in rev-vdW-DF2, 0.28 eV (51%) in RPBE. RPBE has no dispersion term, so can put a state that dispersion binds, as it does a large adsorbed molecule, far too high. The methods' agreement is therefore also counted without it."], "members": [{"member": "(000-1), at a surface N atom, with one top atom in four uncovered", "note": "Its own record lists a doubt. Its barrier is out of a deeper well, in which a bond has already changed.", "r²SCAN+rVV10": 1.44, "HSE06-D3(BJ)": 1.53, "rev-vdW-DF2": 1.3, "RPBE": 1.76, "ωB97M-V": 1.58}, {"member": "(0001), at a surface Ga atom, with one top atom in four uncovered", "note": "Other bonds changed too, so its value isn't this step's."}, {"member": "(0001)-2×2 with N adatoms, at a surface N adatom", "note": "Its own record lists a doubt. Its path starts with one bond already parted, for which no saddle was located. Its path starts with a bond already parted, so its barrier may be only a later part's.", "r²SCAN+rVV10": 1.54, "HSE06-D3(BJ)": 1.67, "rev-vdW-DF2": 1.21, "RPBE": 2.05, "ωB97M-V": 1.59}], "agreement": {"margin": 0.03, "all methods but RPBE": {"on_each_member's_sign": {"agree": 2, "disagree": 0}, "on_each_pair's_order": {"agree": 0, "disagree": 1}}, "all methods": {"on_each_member's_sign": {"agree": 2, "disagree": 0}, "on_each_pair's_order": {"agree": 0, "disagree": 1}}, "HSE06-D3(BJ) against r²SCAN+rVV10": {"on_each_member's_sign": {"agree": 2, "disagree": 0}, "on_each_pair's_order": {"agree": 1, "disagree": 0}, "mean_difference": 0.11, "mean_absolute_difference_as_percent_of_the_mean_size": 7.4, "mean_absolute_difference_in_changes_between_members_as_percent_of_their_mean_size": 40.0}, "rev-vdW-DF2 against r²SCAN+rVV10": {"on_each_member's_sign": {"agree": 2, "disagree": 0}, "on_each_pair's_order": {"agree": 0, "disagree": 1}, "mean_difference": -0.235, "mean_absolute_difference_as_percent_of_the_mean_size": 15.8, "mean_absolute_difference_in_changes_between_members_as_percent_of_their_mean_size": 190.0}, "ωB97M-V against r²SCAN+rVV10": {"on_each_member's_sign": {"agree": 2, "disagree": 0}, "on_each_pair's_order": {"agree": 0, "disagree": 0, "too_close_to_tell": 1}, "mean_difference": 0.095, "mean_absolute_difference_as_percent_of_the_mean_size": 6.4, "mean_absolute_difference_in_changes_between_members_as_percent_of_their_mean_size": 90.0}, "RPBE against r²SCAN+rVV10": {"on_each_member's_sign": {"agree": 2, "disagree": 0}, "on_each_pair's_order": {"agree": 1, "disagree": 0}, "mean_difference": 0.415, "mean_absolute_difference_as_percent_of_the_mean_size": 27.9, "mean_absolute_difference_in_changes_between_members_as_percent_of_their_mean_size": 190.0}}}, {"quantity": "the saddle's energy from the gas, in eV", "methods_and_checks": ["Plane-wave PAW DFT on slabs in the DFT code, with no zero-point terms. A learned potential proposed the structures, r²SCAN+rVV10 converged them, and any other method is a single point on those. This sort of step hasn't been checked against measurements. Where 17 of our saddles' energies from the gas were set against experiments, mostly for small molecules on silicon and metals, r²SCAN+rVV10 was off by 0.38 eV on average (70% of their mean size), and too low in 16. On the same structures the error was 0.30 eV (55%) in rev-vdW-DF2, 0.28 eV (51%) in RPBE. RPBE has no dispersion term, so can put a state that dispersion binds, as it does a large adsorbed molecule, far too high. The methods' agreement is therefore also counted without it."], "members": [{"member": "(000-1), at a surface N atom, with one top atom in four uncovered", "note": "Its own record lists a doubt. Its barrier is out of a deeper well, in which a bond has already changed.", "r²SCAN+rVV10": 0.43, "HSE06-D3(BJ)": 0.2, "rev-vdW-DF2": 0.39, "RPBE": 1.76, "ωB97M-V": 0.45}, {"member": "(0001), at a surface Ga atom, with one top atom in four uncovered", "note": "Its own record lists a doubt. Its path starts with a bond already parted, so its barrier may be only a later part's.", "r²SCAN+rVV10": -0.01, "HSE06-D3(BJ)": -0.37, "rev-vdW-DF2": -0.04, "RPBE": 1.47, "ωB97M-V": 0.12}, {"member": "(0001)-2×2 with N adatoms, at a surface N adatom", "note": "Its own record lists a doubt. Its path starts with one bond already parted, for which no saddle was located. Its path starts with a bond already parted, so its barrier may be only a later part's.", "r²SCAN+rVV10": 0.52, "HSE06-D3(BJ)": 0.34, "rev-vdW-DF2": 0.57, "RPBE": 2.05, "ωB97M-V": 0.59}], "agreement": {"margin": 0.03, "all methods but RPBE": {"on_each_member's_sign": {"agree": 2, "disagree": 1}, "on_each_pair's_order": {"agree": 3, "disagree": 0}}, "all methods": {"on_each_member's_sign": {"agree": 2, "disagree": 1}, "on_each_pair's_order": {"agree": 3, "disagree": 0}}, "HSE06-D3(BJ) against r²SCAN+rVV10": {"on_each_member's_sign": {"agree": 2, "disagree": 0, "too_close_to_tell": 1}, "on_each_pair's_order": {"agree": 3, "disagree": 0}, "mean_difference": -0.257, "mean_absolute_difference_as_percent_of_the_mean_size": 80.2, "mean_absolute_difference_in_changes_between_members_as_percent_of_their_mean_size": 34.0}, "rev-vdW-DF2 against r²SCAN+rVV10": {"on_each_member's_sign": {"agree": 2, "disagree": 0, "too_close_to_tell": 1}, "on_each_pair's_order": {"agree": 3, "disagree": 0}, "mean_difference": -0.00667, "mean_absolute_difference_as_percent_of_the_mean_size": 12.5, "mean_absolute_difference_in_changes_between_members_as_percent_of_their_mean_size": 17.0}, "ωB97M-V against r²SCAN+rVV10": {"on_each_member's_sign": {"agree": 2, "disagree": 0, "too_close_to_tell": 1}, "on_each_pair's_order": {"agree": 3, "disagree": 0}, "mean_difference": 0.0733, "mean_absolute_difference_as_percent_of_the_mean_size": 22.9, "mean_absolute_difference_in_changes_between_members_as_percent_of_their_mean_size": 20.8}, "RPBE against r²SCAN+rVV10": {"on_each_member's_sign": {"agree": 2, "disagree": 0, "too_close_to_tell": 1}, "on_each_pair's_order": {"agree": 3, "disagree": 0}, "mean_difference": 1.45, "mean_absolute_difference_as_percent_of_the_mean_size": 452.1, "mean_absolute_difference_in_changes_between_members_as_percent_of_their_mean_size": 37.7}}}, {"quantity": "the reaction energy, in eV", "methods_and_checks": ["Plane-wave PAW DFT on slabs in the DFT code, with no zero-point terms. A learned potential proposed the structures, r²SCAN+rVV10 converged them, and any other method is a single point on those. This sort of step hasn't been checked against measurements. Where 17 of our saddles' energies from the gas were set against experiments, mostly for small molecules on silicon and metals, r²SCAN+rVV10 was off by 0.38 eV on average (70% of their mean size), and too low in 16. On the same structures the error was 0.30 eV (55%) in rev-vdW-DF2, 0.28 eV (51%) in RPBE. RPBE has no dispersion term, so can put a state that dispersion binds, as it does a large adsorbed molecule, far too high. The methods' agreement is therefore also counted without it."], "members": [{"member": "(000-1), at a surface N atom, with one top atom in four uncovered", "note": "Its own record lists a doubt. Its barrier is out of a deeper well, in which a bond has already changed.", "r²SCAN+rVV10": 0.01, "HSE06-D3(BJ)": -0.26, "rev-vdW-DF2": -0.07, "RPBE": 0.28, "ωB97M-V": -0.1}, {"member": "(0001), at a surface Ga atom, with one top atom in four uncovered", "note": "Its own record says why its value may be off, so it's left out here."}, {"member": "(0001)-2×2 with N adatoms, at a surface N adatom", "note": "Its own record lists a doubt. Its path starts with a bond already parted, so its barrier may be only a later part's.", "r²SCAN+rVV10": 0.69, "HSE06-D3(BJ)": 0.53, "rev-vdW-DF2": 0.55, "RPBE": 0.67, "ωB97M-V": 0.59}], "agreement": {"margin": 0.03, "all methods but RPBE": {"on_each_member's_sign": {"agree": 1, "disagree": 0, "too_close_to_tell": 1}, "on_each_pair's_order": {"agree": 1, "disagree": 0}}, "all methods": {"on_each_member's_sign": {"agree": 1, "disagree": 1}, "on_each_pair's_order": {"agree": 1, "disagree": 0}}, "HSE06-D3(BJ) against r²SCAN+rVV10": {"on_each_member's_sign": {"agree": 1, "disagree": 0, "too_close_to_tell": 1}, "on_each_pair's_order": {"agree": 1, "disagree": 0}, "mean_difference": -0.215, "mean_absolute_difference_as_percent_of_the_mean_size": 61.4, "mean_absolute_difference_in_changes_between_members_as_percent_of_their_mean_size": 16.2}, "rev-vdW-DF2 against r²SCAN+rVV10": {"on_each_member's_sign": {"agree": 1, "disagree": 0, "too_close_to_tell": 1}, "on_each_pair's_order": {"agree": 1, "disagree": 0}, "mean_difference": -0.11, "mean_absolute_difference_as_percent_of_the_mean_size": 31.4, "mean_absolute_difference_in_changes_between_members_as_percent_of_their_mean_size": 8.8}, "ωB97M-V against r²SCAN+rVV10": {"on_each_member's_sign": {"agree": 1, "disagree": 0, "too_close_to_tell": 1}, "on_each_pair's_order": {"agree": 1, "disagree": 0}, "mean_difference": -0.105, "mean_absolute_difference_as_percent_of_the_mean_size": 30.0, "mean_absolute_difference_in_changes_between_members_as_percent_of_their_mean_size": 1.5}, "RPBE against r²SCAN+rVV10": {"on_each_member's_sign": {"agree": 1, "disagree": 0, "too_close_to_tell": 1}, "on_each_pair's_order": {"agree": 1, "disagree": 0}, "mean_difference": 0.125, "mean_absolute_difference_as_percent_of_the_mean_size": 41.4, "mean_absolute_difference_in_changes_between_members_as_percent_of_their_mean_size": 42.6}}}]}